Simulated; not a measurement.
{"formula": "Zr6MnSi2", "space_group": "P-62m", "property": "electric field gradients and quadrupole couplings", "method": {"name": "r²SCAN", "program": "dft", "known_error": "In our tests on 74 crystals, none a known magnet or with a U, 83 quadrupole couplings lay typically 10% from the measured ones, but small ones can be far off, and in four salts with nearly degenerate d orbitals Fe's Mössbauer splittings were mostly 1.6 to 3 times too large."}, "notes": ["The gradients are for atoms at rest. Vzz is the tensor's principal value of largest size. A coupling is the size of eQVzz/h, for the isotope's tabulated quadrupole moment Q (Stone, IAEA, INDC(NDS)-0833, 2021). A site's number counts its element's sites in the structure's order.", "The gradients are those of the magnetic state, whose order, uneven filling of the orbitals or slight distortion can give a site a gradient or an asymmetry that the structure's symmetry forbids. Where it makes a site's atoms differ, the largest is given. An NQR line leaves out the hyperfine field of that order, which would split it.", "The remaining notes are on the crystal's structure and ground state.", "r²SCAN can give a metal moments that are too large, or that the real one lacks, and can choose the wrong order."], "caution": "Some of these results are doubtful; see the notes after them.", "structure": {"cell": {"a": 7.435, "c": 3.718}, "sites": [["Zr", "3f", 0.4123, 0, 0], ["Zr", "3g", 0.7475, 0, 0.5], ["Mn", "1a", 0, 0, 0], ["Si", "2d", "1/3", "2/3", 0.5]], "relaxed_in": "r²SCAN", "starting_structure": "a guess, made by putting other elements into a known structure and scaling its cell"}, "values": {"sites": {"Zr1": {"Vzz_1e21_V_per_m2": 1.34, "asymmetry": 0.4, "isotope": "91Zr", "quadrupole_coupling_size_MHz": 5.72, "highest_NQR_line_MHz": 1.66}, "Zr2": {"Vzz_1e21_V_per_m2": -1.32, "asymmetry": 0.99, "isotope": "91Zr", "quadrupole_coupling_size_MHz": 5.61, "highest_NQR_line_MHz": 1.49}, "Mn": {"Vzz_1e21_V_per_m2": 2.58, "asymmetry": 0.0, "Vzz_axis": "along c", "isotope": "55Mn", "quadrupole_coupling_size_MHz": 20.6, "highest_NQR_line_MHz": 6.17}, "Si": {"Vzz_1e21_V_per_m2": 1.75, "asymmetry": 0.0}}}, "ground_state": {"method": "r²SCAN", "program": "dft", "energy_above_hull_meV_per_atom": 102, "magnetic_order": "ferromagnetic"}, "notes_on_the_results": {"notes": ["By Löwdin's projections, Mn's d orbitals hold 5.77 electrons, and dxy + dx²−y² − (dxz + dyz)/2 − dz² is −0.11, with z along the axis of Vzz. These counts move charge from anions to cations, so they compare only between sites with like neighbours, and to about 0.03 electron. A positive imbalance makes Vzz more positive, but uneven p orbitals, which aren't counted, often outweigh it.", "At Zr1, Zr2 and Si, a coarser mesh of k-points may change the gradient by up to a quarter, or by 0.04 × 10²¹ V/m² where it is small.", "Where the asymmetry is near 1, Vzz's sign and axis say little."]}, "run_times": {"this_property": ["r²SCAN single point with electric field gradients, 2 runs (9 atoms, spin-polarised): 57 s (1,377 k-points) and 79 s (2,662 k-points) on 16 vCPUs (AMD EPYC).", "r²SCAN single point (9 atoms, 624 k-points, spin-polarised): 98 s on 4 vCPUs (AMD EPYC).", "Together these used 43 vCPU-minutes."]}}